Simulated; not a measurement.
{"formula": "Nb3Sb3O13", "space_group": "Cm", "property": "band gap under pressure", "method": {"name": "r²SCAN, from cells of slightly less and more volume with the shape and atoms relaxed, at 0 K", "program": "dft", "known_error": "In our tests of r²SCAN on nine mostly stiff crystals without moments, the gap's dE/d ln V was on average 1.0 eV from the measured one and its dE/dP 7 meV per GPa, though a soft crystal's error per GPa can be many times that."}, "notes": ["The slopes leave out spin–orbit coupling, which can change them.", "The remaining notes are on the crystal's structure and ground state.", "In a wide-gap oxide of Ti, V, Nb, Ta, Mo or W, the gap in r²SCAN is typically 0 to 15% below the measured edge of absorption, by our tests."], "caution": "Some of these results are doubtful; see the notes after them.", "values": {"gap_slope_with_pressure_meV_per_GPa": null, "gap_slope_with_log_volume_eV": null, "least_direct_gap_slope_with_log_volume_eV": null, "hydrostatic_bulk_modulus_GPa": 98.2}, "structure": {"cell": {"a": 13.012, "b": 7.399, "c": 7.472, "beta": 124.83}, "sites": [["Nb", "2a", 0, 0, 0], ["Nb", "4b", 0.2497, 0.2487, 0.5287], ["Sb", "2a", 1.0031, 0, 0.5086], ["Sb", "4b", 0.2533, 0.2625, 0.0884], ["O", "2a", 0.0632, 0, 0.8129], ["O", "2a", 0.3035, 0, 0.5558], ["O", "2a", 0.6778, 0, 0.9969], ["O", "2a", 0.7027, 0, 0.4576], ["O", "2a", 0.9487, 0, 0.1988], ["O", "4b", 0.1228, 0.1908, 0.565], ["O", "4b", 0.1414, 0.1891, 0.1838], ["O", "4b", 0.3707, 0.3137, 0.416], ["O", "4b", 0.3815, 0.3154, 0.8192]], "relaxed_in": "r²SCAN", "starting_structure": "a calculated one from the Materials Project"}, "ground_state": {"method": "r²SCAN", "program": "dft", "energy_above_hull_meV_per_atom": 30, "band_gap_eV": 3.15, "band_gap_with_spin_orbit_eV": 3.14, "magnetic_order": "none"}, "notes_on_the_results": {"notes": ["With 2% less and more volume (steps of 0.02 in ln V), and the shape and atoms relaxed, the pressure changes by +2.04 and −1.89 GPa, which is a bulk modulus of 98.2 GPa. Each 1% of volume changes a by 0.37%, b by 0.32% and c by 0.30%, and the angles too.", "The r²SCAN gap changes by −20 meV when squeezed and by +5 meV when stretched. Those make no single slope. The squeezed side alone gives a dE/d ln V of 1.02 eV and the stretched side 0.25, and neither counts as a result.", "The least direct gap changes by −11 meV when squeezed and by +2 meV when stretched. Those make no single slope. The squeezed side alone gives a dE/d ln V of 0.54 eV and the stretched side 0.12, and neither counts as a result.", "Its elastic constants didn't settle whether the structure is mechanically stable, and these results are for it with its symmetry kept."]}, "run_times": {"this_property": ["r²SCAN relaxation in a fixed cell, 7 runs (19 atoms, 5×5×5 k-mesh): from 24 s (6 steps) to 50 s (7 steps) on 16 vCPUs (AMD EPYC), summing to 4.2 min.", "r²SCAN single point with band energies, 3 runs (19 atoms, 3×3×3 k-mesh, bands at 52 k-points): 10 to 12 s each on 16 vCPUs (AMD EPYC), summing to 34 s.", "Together these used 76 vCPU-minutes."]}}